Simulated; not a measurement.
{"formula": "BaCu2CdF8", "space_group": "I422", "property": "a calculation that gave no result", "of": {"calculation": "magnetocrystalline anisotropy", "settings": {"functional": "r2SCAN", "self-consistent": false}}, "method": {"name": "magnetocrystalline anisotropy, for the crystal as relaxed in r²SCAN+U (U = 3 eV on Cu)", "program": "dft"}, "notes": ["The remaining notes are on the crystal's structure and ground state.", "In our tests on five chlorides and bromides, the gap in r²SCAN with a U was up to 1.5 eV too narrow. We have tested no fluoride, whose gap may be several eV too narrow.", "r²SCAN+U can choose the wrong magnetic order, or give one to a crystal that really has none."], "structure": {"cell": {"a": 5.693, "c": 10.449}, "sites": [["Ba", "2a", 0, 0, 0], ["Cu", "4d", 0, 0.5, 0.25], ["Cd", "2b", 0, 0, 0.5], ["F", "16k", 0.1479, 0.3096, 0.3749]], "relaxed_in": "r²SCAN+U (U = 3 eV on Cu)", "starting_structure": "a calculated one, made by putting other elements into a structure from the Materials Project or the Crystallography Open Database and relaxing it with the learned potential PET-OMat"}, "ground_state": {"method": "r²SCAN+U", "program": "dft", "energy_above_hull_meV_per_atom": 35, "magnetic_order": "antiferromagnetic"}, "notes_on_the_results": {"notes": ["The anisotropy is not settled, since the spins' response to spin–orbit coupling could not be solved in second variation. Self-consistent runs, which don't need that response, weren't made."]}, "run_times": {"this_calculation": ["r²SCAN single point with force-theorem magnetic anisotropy, stopped by an error (24 atoms, 32 k-points, spin-polarised): 58 s on 16 vCPUs (Intel Xeon).", "r²SCAN single point (24 atoms, 32 k-points, spin-polarised): 73 s on 4 vCPUs (Intel Xeon).", "pymatgen, Ewald sums of magnetic dipoles: 1 s on 4 vCPUs (AMD EPYC).", "Together these used 20 vCPU-minutes."]}}